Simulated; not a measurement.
{"series": "The resistance of grain boundaries in Pd (fcc): the misorientation of the (310) twin, on other planes through [001]", "what_changes": "the plane's inclination to (310). A member keeps its usual name, which may be another description of the same boundary.", "about": "These values are gathered from the members' own records, and the series may have further members that aren't given here. A pair of members is compared in the methods that have both. The methods disagree on it if two put it in opposite orders, each by more than any stated margin, and it's otherwise too close to tell if one is within that margin. Signs are counted likewise. A percentage is null where the mean size is within the margin. Agreement between methods doesn't show that they're right.", "quantities": [{"quantity": "the specific resistance at 300 K, in fΩ m²", "methods_and_checks": ["The resistance leaves out the perfect crystals' ballistic one. This method missed its lab check. As a share of what measured polycrystals show for each boundary crossed, which is itself uncertain by up to twofold, the median resistance of clean coincidence boundaries was about 90% in Al, 20% in Cu and 20% in Ni. Against less certain measurements it was about 50% in Au and 80% in Mo. Aluminium's coherent twin resisted 9 times as much as in its one measurement, in each of two programs. Earlier studies by this method missed too, as real boundaries in bulk metals resisted more than the calculated ones."], "members": [{"member": "Σ5 (310)[001] symmetric tilt boundary, at 0.0°"}, {"member": "Σ5 (430)/(100)[001] asymmetric tilt boundary, at 18.4°"}, {"member": "Σ5 (210)[001] symmetric tilt boundary, at 45.0°"}]}]}